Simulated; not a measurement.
{"formula": "La4Ti9Si4O30", "space_group": "C2/m", "property": "a calculation that gave no result", "of": {"calculation": "small strains"}, "method": {"name": "small strains, for the crystal as relaxed in r²SCAN+U (U = 1.4 eV on Ti)", "program": "The DFT code for the ground state"}, "notes": ["The remaining notes are on the crystal's structure and ground state.", "r²SCAN+U can choose the wrong magnetic order, or give one to a crystal that really has none.", "A U can give moments to a compound with one d electron that really has none, as it does the metal SrVO₃, and VO₂, whose ions really pair."], "caution": "The crystal's structure or ground state is in some doubt; see the notes after the results.", "structure": {"cell": {"a": 13.599, "b": 5.757, "c": 15.194, "beta": 111.03}, "sites": [["La", "4i", 0.1081, 0, 0.815], ["La", "4i", 0.3888, 0, 0.8102], ["Ti", "2a", 0, 0, 0], ["Ti", "4i", 0.0953, 0, 0.3811], ["Ti", "4i", 0.4383, 0, 0.616], ["Ti", "8j", 0.1682, 0.2347, 0.6101], ["Si", "4i", 0.2407, 0, 0.1789], ["Si", "4i", 0.3689, 0, 0.0354], ["O", "4i", 0.0768, 0, 0.6339], ["O", "4i", 0.1158, 0, 0.1221], ["O", "4i", 0.2303, 0, 0.3804], ["O", "4i", 0.2798, 0, 0.6341], ["O", "4i", 0.2966, 0, 0.9265], ["O", "4i", 0.3039, 0, 0.1068], ["O", "4i", 0.4271, 0, 0.3851], ["O", "8j", 0.0382, 0.2511, 0.285], ["O", "8j", 0.0562, 0.2689, 0.9323], ["O", "8j", 0.1159, 0.2462, 0.4745], ["O", "8j", 0.2267, 0.2622, 0.76]], "relaxed_in": "r²SCAN+U (U = 1.4 eV on Ti)", "starting_structure": "a calculated one from the Materials Project"}, "ground_state": {"method": "r²SCAN+U", "program": "dft", "energy_above_hull_meV_per_atom": 0, "magnetic_order": "ferromagnetic", "kind_of_order_is_decided_in_this_method": false}, "notes_on_the_results": {"notes": ["It was stopped before it finished.", "The remaining notes are on the crystal's structure and ground state.", "The magnetic order is undecided, since the lowest states are too close to rank with confidence.", "The ground state's Fermi level lies about 1.3 eV above a gap of about 1.8 eV, with 4 electrons between them for every 47 atoms.", "The crystal comes out as a metal with its U, which suits insulators: a U favours moments, and an order of charges or orbitals that would open a gap can be missed."]}, "run_times": {"this_calculation": ["r²SCAN+U relaxation in a fixed cell, 18 runs (47 atoms, 8×8×8 k-mesh, spin-polarised): from 24 min (3 steps) to 5.1 h (12 steps) on 32 vCPUs, summing to 40 h.", "r²SCAN+U single point (47 atoms, 8×8×8 k-mesh, spin-polarised): 10 min on 32 vCPUs (AMD EPYC).", "Together these used 1275 vCPU-hours."]}}